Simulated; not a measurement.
{"formula": "ZnBeSe2", "space_group": "I-42d", "property": "a calculation that gave no result", "of": {"calculation": "a search for hops corrected by DFT", "settings": {"ion": "Zn", "by": "interstitial", "directions": 3}}, "method": {"name": "a search for hops corrected by DFT, for the crystal as relaxed in r²SCAN", "program": "UPET 0.3.1, and the DFT code"}, "notes": ["The remaining notes are on the crystal's structure and ground state.", "The gap in r²SCAN is typically 20 to 30% too narrow, by our tests."], "structure": {"cell": {"a": 5.434, "c": 10.711}, "sites": [["Zn", "4a", 0, 0, 0], ["Be", "4b", 0, 0, 0.5], ["Se", "8d", 0.2815, 0.25, 0.125]], "relaxed_in": "r²SCAN", "starting_structure": "a calculated one, made by putting other elements into a structure from the Materials Project or the Crystallography Open Database and relaxing it with the learned potential PET-OMat"}, "ground_state": {"method": "r²SCAN", "program": "dft", "energy_above_hull_meV_per_atom": 10, "magnetic_order": "none"}, "notes_on_the_results": {"notes": ["No barrier is given for interstitial Zn in all three directions, since one candidate hop's saddle wasn't reached or wasn't sought, and the learned potential's rough energy halfway along it, 0.45 eV in this supercell, leaves open that this hop gives a lower path, once 0.05 eV is allowed for that energy's error. The search ran in the learned potential PET-MAD, in a supercell of 64 atoms that repeats every 10.9 Å, with the crystal's lattice held. The interstitial is made by adding Zn²⁺, against a uniform background charge. As the potential relaxes it, without DFT, the interstitial can rest in several forms. Form A is at (0.00, 0.00, 0.24), with 4 Se at 2.41 Å, 3 Be at 2.81 to 2.89 Å and 3 Zn at 2.74 to 2.87 Å. Form B, which is 0.24 eV higher, is at (0.25, 0.25, 0.37), with 2 Be at 2.49 Å, 6 Se at 2.61 to 2.86 Å and 2 Zn at 2.54 Å. Form C, which is 0.53 eV higher, is a pair of Zn atoms 2.57 Å apart that share one Zn site. Energies are counted from the interstitial's lowest form, and the potential's values, with the same correction for the cell's size, are in brackets. Those values, all of the potential's other figures below and the lengths of the hops come from structures that the potential relaxed and DFT didn't. The interstitial's hops calculated in r²SCAN are one from form A to form B, of 2.26 Å along ⟨221⟩, with its saddle at 0.43 eV (0.43); one from form A to form B, of 2.42 Å along ⟨221⟩, at 0.52 eV (0.50). For the lowest interstitial, DFT's energy is that of a structure which the potential relaxed and DFT didn't. The potential's own energies, on structures that it relaxed and DFT didn't, give 0.50 eV. Taken as they stand, DFT's give a path in all three directions at 0.52 eV, which includes 0.00 eV for the cell's size, from structures that the potential relaxed and DFT didn't. That figure is at best an upper limit, and doesn't count as a value. In the supercell the potential has 0.41 eV for the saddle that limits its own easiest path, and on the same structures, with no atom moved, a second potential, PET-OMat, has 0.22 eV."]}, "run_times": {"this_calculation": ["The learned potential PET-MAD, relaxations and nudged elastic bands for an interstitial's hops, then single points of the smaller cell in PET-OMat (65 atoms, at least 4 paths, minima and saddles relaxed again with 321 atoms): 7.6 min on 16 vCPUs (AMD EPYC).", "The learned potential PET-MAD, finite-difference Hessian to precondition DFT's steps, 3 runs (65 atoms): 58 to 68 s each on 4 vCPUs (AMD EPYC), summing to 3.2 min.", "r²SCAN single point, 5 runs (65 atoms, 1 k-point, charged cell): 23 to 30 s each on 4 vCPUs (AMD EPYC), summing to 2.2 min.", "Together these used 2.4 vCPU-hours."]}}